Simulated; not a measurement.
{"material": "amorphous Al₀.₈Zr₀.₂O₁.₆ on 3C-SiC", "family": "amorphous insulators on silicon, germanium and other cubic channels", "design": {"channel": "3C-SiC", "host": "Al", "guest": "Zr", "share": 0.2, "nitrogen": 0}, "what": "one periodic stack of amorphous Al₀.₈Zr₀.₂O₁.₆ and 3C-SiC(001), with two interfaces", "formula": "Al28Zr7C60O76Si70", "method": "A stack is periodic, with two abrupt interfaces on 3C-SiC(001), and has no native oxide, interlayer, hydrogen or fixed charge. Both of the channel's faces end in Si. The insulator has just enough extra anions to take the electrons of the faces' cut bonds. The insulator was melted and quenched between the faces by the learned potential PET-MAD, with every mass set to 25 u, under restraints that keep the channel whole, its back bonds free of anions, the anions apart and the film unpolarised. Then r²SCAN relaxed it for up to about eight steps at one k-point, with the channel's inner planes held, and lined up the two sides by the potentials at their atoms. The insulator's edges are medians over 6 cells of the glass alone, which PET-MAD quenched and r²SCAN relaxed. They are from PBE0 with 1/ε∞ of exact exchange, in one snapshot of PET-MAD's zero-point and 300 K vibrations. The channel's edges are HSE06's at r²SCAN's lattice, with the valence edge raised as spin–orbit coupling raises r²SCAN's. The code is our DFT code, but for the channel's lattice and spin–orbit shift and the glass's ε∞, which are VASP's.", "check_against_measurements": {"summary": "This method failed its check, against internal photoemission from one group on 12 channels and photoemission from seven groups on silicon. Between channels, a change in the insulator's conduction edge over the channel's valence edge was 0.68 eV off (root mean square), where 0.5 was allowed and predicting no change gives 0.70. A change of insulator was 0.69 eV off for electrons, against 0.64, and 0.87 for holes, against 0.92. Without silica, both were about twice as far off as predicting no change. Against internal photoemission, the conduction edges of insulators other than silica lay 0.5 eV too low on silicon, on average, and 0.5 eV too high on germanium. Barriers for holes were 0.7 eV too high on average, and Al₂O₃'s and HfO₂'s on silicon 0.9 to 2.3 eV too high. Nine of the alloy channels weren't compared, SiGe among them. The channel's gap, which the barrier for electrons subtracts, is unchecked, as are the density, the permittivity and the bonds.", "properties": {}}, "caveats": ["The potential feels no long-range field, and it sets where the ions near the interface end up, and so the interface's dipole. Melting eight pairs again in r²SCAN moved their mean barriers by up to 0.7 eV, and the standard errors leave that out.", "A stack has a gap if r²SCAN gives it over 0.3 eV at its one k-point. The others are averaged in, and the mean is unsound if they are the majority.", "By our own rule, a cell is partly crystallised if its cations' strongest Bragg peak is over half a perfect crystal's. Glassy ones have 0.15 to 0.4 of it, and some lie between.", "The hybrid's gaps of these glasses can miss those of real films by about 2 eV either way. Silica's is 9.9 eV against a measured 8.9 (Afanas'ev and Stesmans, 2000)."], "this_stack": {"electron_barrier_ev": 1.97, "hole_barrier_ev": 2.727, "r2scan_gap_at_one_k_point_ev": 2.563}, "mean_of_all_stacks": {"electron_barrier_ev": 2.223, "hole_barrier_ev": 2.474, "percent_with_a_gap": 100.0}, "partly_crystallised": false, "strongest_bragg_peak_of_the_cations": 0.239, "mean_atom_of_the_channel_faces": {"bonds_to_insulator_anions": 2.1, "bonds_to_insulator_cations": 0.0, "bonds_along_the_face": 0.0, "share_with_under_four_bonds": 0.0}, "largest_force_left_ev_angstrom": 0.091, "quench_ps": 13.8, "structure_from_learned_potential": {"lattice_angstrom": [[8.708, 4.354, 0.0], [-4.354, 8.708, 0.0], [0.0, 0.0, 30.415]], "sites_fractional": [["Si", 0.9773, 0.9959, 0.4321], ["Si", 0.3239, 0.117, 0.4308], ["Si", 0.198, 0.3975, 0.4277], ["Si", 0.4792, 0.4919, 0.4245], ["Si", 0.4015, 0.8039, 0.4261], ["Si", 0.6813, 0.8911, 0.4244], ["Si", 0.6104, 0.202, 0.4269], ["Si", 0.8932, 0.3279, 0.4379], ["Si", 0.7721, 0.5884, 0.4411], ["Si", 0.1209, 0.7097, 0.4303], ["C", 0.2547, 0.2522, 0.3925], ["C", 0.3499, 0.9577, 0.3942], ["C", 0.4453, 0.6495, 0.3918], ["C", 0.5496, 0.3488, 0.3916], ["C", 0.649, 0.0492, 0.3918], ["C", 0.7435, 0.7398, 0.3946], ["C", 0.8436, 0.4565, 0.3955], ["C", 0.9501, 0.1553, 0.3988], ["C", 0.0499, 0.8536, 0.396], ["C", 0.1479, 0.5529, 0.3947], ["Si", 0.0991, 0.1992, 0.3598], ["Si", 0.1988, 0.9046, 0.3586], ["Si", 0.296, 0.5998, 0.3569], ["Si", 0.4004, 0.2995, 0.3563], ["Si", 0.4991, 0.0017, 0.3568], ["Si", 0.5989, 0.6961, 0.3572], ["Si", 0.7016, 0.4022, 0.3579], ["Si", 0.8032, 0.1016, 0.3588], ["Si", 0.897, 0.796, 0.3594], ["Si", 0.9947, 0.5024, 0.3594], ["C", 0.15, 0.05, 0.3221], ["C", 0.45, 0.15, 0.3221], ["C", 0.35, 0.45, 0.3221], ["C", 0.65, 0.55, 0.3221], ["C", 0.55, 0.85, 0.3221], ["C", 0.85, 0.95, 0.3221], ["C", 0.75, 0.25, 0.3221], ["C", 0.05, 0.35, 0.3221], ["C", 0.95, 0.65, 0.3221], ["C", 0.25, 0.75, 0.3221], ["Si", 0.0, 0.0, 0.2863], ["Si", 0.3, 0.1, 0.2863], ["Si", 0.2, 0.4, 0.2863], ["Si", 0.5, 0.5, 0.2863], ["Si", 0.4, 0.8, 0.2863], ["Si", 0.7, 0.9, 0.2863], ["Si", 0.6, 0.2, 0.2863], ["Si", 0.9, 0.3, 0.2863], ["Si", 0.8, 0.6, 0.2863], ["Si", 0.1, 0.7, 0.2863], ["C", 0.25, 0.25, 0.2505], ["C", 0.35, 0.95, 0.2505], ["C", 0.45, 0.65, 0.2505], ["C", 0.55, 0.35, 0.2505], ["C", 0.65, 0.05, 0.2505], ["C", 0.75, 0.75, 0.2505], ["C", 0.85, 0.45, 0.2505], ["C", 0.95, 0.15, 0.2505], ["C", 0.05, 0.85, 0.2505], ["C", 0.15, 0.55, 0.2505], ["Si", 0.1, 0.2, 0.2147], ["Si", 0.2, 0.9, 0.2147], ["Si", 0.3, 0.6, 0.2147], ["Si", 0.4, 0.3, 0.2147], ["Si", 0.5, 1.0, 0.2147], ["Si", 0.6, 0.7, 0.2147], ["Si", 0.7, 0.4, 0.2147], ["Si", 0.8, 0.1, 0.2147], ["Si", 0.9, 0.8, 0.2147], ["Si", 1.0, 0.5, 0.2147], ["C", 0.15, 0.05, 0.1789], ["C", 0.45, 0.15, 0.1789], ["C", 0.35, 0.45, 0.1789], ["C", 0.65, 0.55, 0.1789], ["C", 0.55, 0.85, 0.1789], ["C", 0.85, 0.95, 0.1789], ["C", 0.75, 0.25, 0.1789], ["C", 0.05, 0.35, 0.1789], ["C", 0.95, 0.65, 0.1789], ["C", 0.25, 0.75, 0.1789], ["Si", 0.0, 0.0, 0.1432], ["Si", 0.3, 0.1, 0.1432], ["Si", 0.2, 0.4, 0.1432], ["Si", 0.5, 0.5, 0.1432], ["Si", 0.4, 0.8, 0.1432], ["Si", 0.7, 0.9, 0.1432], ["Si", 0.6, 0.2, 0.1432], ["Si", 0.9, 0.3, 0.1432], ["Si", 0.8, 0.6, 0.1432], ["Si", 0.1, 0.7, 0.1432], ["C", 0.25, 0.25, 0.1074], ["C", 0.35, 0.95, 0.1074], ["C", 0.45, 0.65, 0.1074], ["C", 0.55, 0.35, 0.1074], ["C", 0.65, 0.05, 0.1074], ["C", 0.75, 0.75, 0.1074], ["C", 0.85, 0.45, 0.1074], ["C", 0.95, 0.15, 0.1074], ["C", 0.05, 0.85, 0.1074], ["C", 0.15, 0.55, 0.1074], ["Si", 0.1003, 0.2024, 0.0714], ["Si", 0.205, 0.9016, 0.07], ["Si", 0.3003, 0.6023, 0.0717], ["Si", 0.3996, 0.3019, 0.0732], ["Si", 0.4966, 0.9985, 0.0704], ["Si", 0.5981, 0.7003, 0.071], ["Si", 0.7007, 0.3985, 0.072], ["Si", 0.7997, 0.1, 0.0718], ["Si", 0.8995, 0.8005, 0.0724], ["Si", 0.9978, 0.5029, 0.0725], ["C", 0.1577, 0.055, 0.0329], ["C", 0.4493, 0.1563, 0.0375], ["C", 0.3482, 0.4492, 0.0365], ["C", 0.6502, 0.5476, 0.0368], ["C", 0.5438, 0.8474, 0.0324], ["C", 0.8502, 0.9488, 0.0368], ["C", 0.7494, 0.2492, 0.0359], ["C", 0.0458, 0.3548, 0.0368], ["C", 0.9489, 0.6525, 0.0365], ["C", 0.2532, 0.7504, 0.0338], ["Si", 0.9999, 0.0005, 0.0024], ["Si", 0.3029, 0.1373, 0.9989], ["Si", 0.1897, 0.4211, 0.0035], ["Si", 0.5044, 0.4865, 0.0023], ["Si", 0.4021, 0.7732, 0.9928], ["Si", 0.701, 0.8981, 0.0013], ["Si", 0.5995, 0.1946, 0.0011], ["Si", 0.898, 0.302, 0.0007], ["Si", 0.7988, 0.6004, 0.002], ["Si", 0.0966, 0.7073, 0.0017], ["O", 0.7801, 0.9298, 0.5354], ["O", 0.656, 0.0482, 0.977], ["Al", 0.7956, 0.3676, 0.6741], ["Zr", 0.0295, 0.7807, 0.7882], ["Al", 0.1681, 0.8954, 0.7076], ["O", 0.3784, 0.5947, 0.8319], ["Zr", 0.2865, 0.1344, 0.615], ["O", 0.9484, 0.1473, 0.98], ["Zr", 0.3706, 0.9373, 0.7966], ["Al", 0.8163, 0.0434, 0.8182], ["Al", 0.1072, 0.1141, 0.5146], ["Al", 0.8121, 0.8132, 0.5811], ["O", 0.9456, 0.4798, 0.6867], ["O", 0.5414, 0.8502, 0.453], ["O", 0.4759, 0.224, 0.6172], ["O", 0.217, 0.1262, 0.5584], ["O", 0.8107, 0.1851, 0.6881], ["Al", 0.9835, 0.3308, 0.5853], ["O", 0.1825, 0.9928, 0.6563], ["O", 0.1085, 0.2913, 0.6288], ["O", 0.1438, 0.561, 0.9762], ["O", 0.1699, 0.892, 0.8262], ["O", 0.2153, 0.771, 0.5985], ["O", 0.2314, 0.3705, 0.8826], ["Al", 0.6302, 0.8478, 0.6687], ["O", 0.0142, 0.6869, 0.4702], ["O", 0.9407, 0.7294, 0.5462], ["O", 0.9671, 0.1109, 0.8411], ["O", 0.7149, 0.6554, 0.5808], ["O", 0.2178, 0.1162, 0.4699], ["O", 0.7575, 0.7024, 0.4847], ["O", 0.8467, 0.4525, 0.9776], ["O", 0.0237, 0.9579, 0.7388], ["O", 0.4338, 0.0137, 0.8632], ["Al", 0.0952, 0.373, 0.6799], ["O", 0.2036, 0.7322, 0.7462], ["O", 0.4692, 0.2671, 0.722], ["Al", 0.8682, 0.2471, 0.8694], ["O", 0.4586, 0.6224, 0.9746], ["O", 0.3903, 0.1029, 0.9559], ["O", 0.4726, 0.1576, 0.4541], ["O", 0.5507, 0.0235, 0.6718], ["O", 0.8547, 0.4745, 0.4782], ["O", 0.7477, 0.69, 0.6663], ["Al", 0.5388, 0.1562, 0.8419], ["O", 0.7194, 0.4069, 0.73], ["Zr", 0.6269, 0.1091, 0.7263], ["Zr", 0.8448, 0.4918, 0.7829], ["O", 0.0765, 0.2366, 0.7216], ["O", 0.7156, 0.1335, 0.858], ["Zr", 0.5978, 0.606, 0.5266], ["O", 0.9693, 0.2891, 0.9125], ["O", 0.8332, 0.3702, 0.8302], ["O", 0.8225, 0.9363, 0.4501], ["O", 0.3417, 0.4477, 0.4536], ["O", 0.7472, 0.2466, 0.4553], ["O", 0.2523, 0.4125, 0.785], ["Al", 0.843, 0.0648, 0.5675], ["O", 0.6921, 0.9053, 0.6169], ["O", 0.693, 0.1521, 0.583], ["Al", 0.0908, 0.8636, 0.6231], ["O", 0.0141, 0.5916, 0.8059], ["O", 0.6896, 0.6156, 0.7984], ["Al", 0.3344, 0.4215, 0.8409], ["O", 0.8065, 0.1194, 0.7665], ["Al", 0.1449, 0.2618, 0.9151], ["Al", 0.9112, 0.6667, 0.6889], ["Zr", 0.2739, 0.2363, 0.751], ["Al", 0.2734, 0.5563, 0.747], ["Al", 0.3453, 0.9924, 0.914], ["O", 0.5331, 0.079, 0.787], ["O", 0.6116, 0.4419, 0.6557], ["Al", 0.6297, 0.609, 0.6294], ["O", 0.3535, 0.8459, 0.9478], ["O", 0.0204, 0.976, 0.4861], ["Al", 0.3875, 0.7929, 0.5952], ["O", 0.6057, 0.5328, 0.4574], ["O", 0.8702, 0.6982, 0.7445], ["O", 0.7511, 0.749, 0.9768], ["O", 0.4178, 0.972, 0.5971], ["O", 0.4977, 0.7294, 0.6424], ["O", 0.1845, 0.0809, 0.9006], ["O", 0.0377, 0.4605, 0.5531], ["Al", 0.5728, 0.0496, 0.6128], ["O", 0.9448, 0.9424, 0.6005], ["O", 0.2204, 0.2811, 0.9727], ["Al", 0.5452, 0.4298, 0.7127], ["Al", 0.6296, 0.3178, 0.5983], ["O", 0.8199, 0.3582, 0.6151], ["Al", 0.7155, 0.7871, 0.771], ["Al", 0.9383, 0.1144, 0.726], ["O", 0.8313, 0.8675, 0.8095], ["Al", 0.8888, 0.8333, 0.4992], ["O", 0.455, 0.7184, 0.5475], ["O", 0.9618, 0.1855, 0.5471], ["O", 0.2664, 0.7567, 0.4542], ["O", 0.3034, 0.9972, 0.7367], ["O", 0.2486, 0.1394, 0.8073], ["O", 0.0469, 0.8539, 0.9767], ["Al", 0.9695, 0.5724, 0.517], ["O", 0.4818, 0.3199, 0.8362], ["O", 0.6813, 0.8931, 0.7246], ["O", 0.2403, 0.4453, 0.7023], ["O", 0.5269, 0.8035, 0.7885], ["Al", 0.1367, 0.0621, 0.8453], ["O", 0.4609, 0.5595, 0.7433], ["O", 0.0616, 0.3476, 0.456], ["Al", 0.51, 0.6245, 0.7976], ["O", 0.5735, 0.44, 0.5617], ["O", 0.5527, 0.3427, 0.9764], ["O", 0.045, 0.7736, 0.6727]]}, "structure_after_r2scan": {"lattice_angstrom": [[8.708, 4.354, 0.0], [-4.354, 8.708, 0.0], [0.0, 0.0, 30.415]], "sites_fractional": [["Si", 0.9796, 0.9901, 0.4313], ["Si", 0.323, 0.1174, 0.4307], ["Si", 0.2, 0.3987, 0.4264], ["Si", 0.481, 0.492, 0.424], ["Si", 0.4024, 0.8031, 0.4261], ["Si", 0.6838, 0.8906, 0.4248], ["Si", 0.6096, 0.2008, 0.4261], ["Si", 0.8945, 0.3228, 0.4369], ["Si", 0.7785, 0.5874, 0.4403], ["Si", 0.1221, 0.7063, 0.4277], ["C", 0.2549, 0.2516, 0.3923], ["C", 0.3494, 0.9574, 0.3945], ["C", 0.4471, 0.6496, 0.3917], ["C", 0.5499, 0.3484, 0.3912], ["C", 0.6503, 0.0481, 0.3919], ["C", 0.7457, 0.7394, 0.3947], ["C", 0.8458, 0.4561, 0.3958], ["C", 0.9519, 0.1527, 0.3993], ["C", 0.05, 0.8514, 0.3947], ["C", 0.1513, 0.5519, 0.3929], ["Si", 0.0998, 0.1985, 0.3598], ["Si", 0.1995, 0.9041, 0.3584], ["Si", 0.2985, 0.6001, 0.3564], ["Si", 0.4007, 0.2994, 0.3562], ["Si", 0.4993, 0.0016, 0.3571], ["Si", 0.6004, 0.6966, 0.3574], ["Si", 0.702, 0.4024, 0.358], ["Si", 0.8035, 0.1005, 0.3589], ["Si", 0.897, 0.7958, 0.3589], ["Si", 0.9962, 0.5018, 0.3591], ["C", 0.15, 0.05, 0.3221], ["C", 0.45, 0.15, 0.3221], ["C", 0.35, 0.45, 0.3221], ["C", 0.65, 0.55, 0.3221], ["C", 0.55, 0.85, 0.3221], ["C", 0.85, 0.95, 0.3221], ["C", 0.75, 0.25, 0.3221], ["C", 0.05, 0.35, 0.3221], ["C", 0.95, 0.65, 0.3221], ["C", 0.25, 0.75, 0.3221], ["Si", 0.0, 0.0, 0.2863], ["Si", 0.3, 0.1, 0.2863], ["Si", 0.2, 0.4, 0.2863], ["Si", 0.5, 0.5, 0.2863], ["Si", 0.4, 0.8, 0.2863], ["Si", 0.7, 0.9, 0.2863], ["Si", 0.6, 0.2, 0.2863], ["Si", 0.9, 0.3, 0.2863], ["Si", 0.8, 0.6, 0.2863], ["Si", 0.1, 0.7, 0.2863], ["C", 0.25, 0.25, 0.2505], ["C", 0.35, 0.95, 0.2505], ["C", 0.45, 0.65, 0.2505], ["C", 0.55, 0.35, 0.2505], ["C", 0.65, 0.05, 0.2505], ["C", 0.75, 0.75, 0.2505], ["C", 0.85, 0.45, 0.2505], ["C", 0.95, 0.15, 0.2505], ["C", 0.05, 0.85, 0.2505], ["C", 0.15, 0.55, 0.2505], ["Si", 0.1, 0.2, 0.2147], ["Si", 0.2, 0.9, 0.2147], ["Si", 0.3, 0.6, 0.2147], ["Si", 0.4, 0.3, 0.2147], ["Si", 0.5, 1.0, 0.2147], ["Si", 0.6, 0.7, 0.2147], ["Si", 0.7, 0.4, 0.2147], ["Si", 0.8, 0.1, 0.2147], ["Si", 0.9, 0.8, 0.2147], ["Si", 1.0, 0.5, 0.2147], ["C", 0.15, 0.05, 0.1789], ["C", 0.45, 0.15, 0.1789], ["C", 0.35, 0.45, 0.1789], ["C", 0.65, 0.55, 0.1789], ["C", 0.55, 0.85, 0.1789], ["C", 0.85, 0.95, 0.1789], ["C", 0.75, 0.25, 0.1789], ["C", 0.05, 0.35, 0.1789], ["C", 0.95, 0.65, 0.1789], ["C", 0.25, 0.75, 0.1789], ["Si", 0.0, 0.0, 0.1432], ["Si", 0.3, 0.1, 0.1432], ["Si", 0.2, 0.4, 0.1432], ["Si", 0.5, 0.5, 0.1432], ["Si", 0.4, 0.8, 0.1432], ["Si", 0.7, 0.9, 0.1432], ["Si", 0.6, 0.2, 0.1432], ["Si", 0.9, 0.3, 0.1432], ["Si", 0.8, 0.6, 0.1432], ["Si", 0.1, 0.7, 0.1432], ["C", 0.25, 0.25, 0.1074], ["C", 0.35, 0.95, 0.1074], ["C", 0.45, 0.65, 0.1074], ["C", 0.55, 0.35, 0.1074], ["C", 0.65, 0.05, 0.1074], ["C", 0.75, 0.75, 0.1074], ["C", 0.85, 0.45, 0.1074], ["C", 0.95, 0.15, 0.1074], ["C", 0.05, 0.85, 0.1074], ["C", 0.15, 0.55, 0.1074], ["Si", 0.101, 0.2018, 0.0713], ["Si", 0.205, 0.9007, 0.07], ["Si", 0.3006, 0.6008, 0.0716], ["Si", 0.3998, 0.3007, 0.0732], ["Si", 0.4974, 0.9973, 0.0706], ["Si", 0.599, 0.6987, 0.071], ["Si", 0.7011, 0.3979, 0.0721], ["Si", 0.8, 0.0991, 0.0717], ["Si", 0.8998, 0.7997, 0.0721], ["Si", 0.9983, 0.5021, 0.0723], ["C", 0.1583, 0.0539, 0.0329], ["C", 0.4501, 0.1542, 0.0377], ["C", 0.3484, 0.4471, 0.0365], ["C", 0.6513, 0.5459, 0.0367], ["C", 0.5453, 0.8456, 0.0329], ["C", 0.8508, 0.9482, 0.0366], ["C", 0.7495, 0.2481, 0.0361], ["C", 0.047, 0.3539, 0.0367], ["C", 0.9494, 0.6514, 0.0362], ["C", 0.254, 0.749, 0.0339], ["Si", 0.0003, 0.0003, 0.0022], ["Si", 0.305, 0.1336, 0.9992], ["Si", 0.1907, 0.4185, 0.003], ["Si", 0.5051, 0.4834, 0.0026], ["Si", 0.4057, 0.7688, 0.9941], ["Si", 0.7016, 0.8962, 0.0015], ["Si", 0.6001, 0.193, 0.0015], ["Si", 0.8982, 0.3008, 0.0015], ["Si", 0.7996, 0.5985, 0.0018], ["Si", 0.0979, 0.7061, 0.0016], ["O", 0.8115, 0.9111, 0.5386], ["O", 0.6556, 0.0459, 0.977], ["Al", 0.8286, 0.3205, 0.6754], ["Zr", 0.0633, 0.735, 0.7879], ["Al", 0.2031, 0.8433, 0.7082], ["O", 0.3867, 0.55, 0.8177], ["Zr", 0.3126, 0.0794, 0.6138], ["O", 0.9474, 0.1476, 0.9798], ["Zr", 0.4004, 0.893, 0.7983], ["Al", 0.8436, 0.9953, 0.8179], ["Al", 0.1248, 0.0784, 0.516], ["Al", 0.8459, 0.7818, 0.5805], ["O", 0.9787, 0.4321, 0.6908], ["O", 0.5428, 0.8502, 0.4524], ["O", 0.4955, 0.1765, 0.6165], ["O", 0.2341, 0.0478, 0.559], ["O", 0.8381, 0.1357, 0.6875], ["Al", 0.0156, 0.3069, 0.5856], ["O", 0.2194, 0.9402, 0.6569], ["O", 0.1454, 0.2583, 0.6271], ["O", 0.145, 0.5594, 0.9761], ["O", 0.1993, 0.849, 0.8272], ["O", 0.2476, 0.7218, 0.598], ["O", 0.2693, 0.35, 0.8842], ["Al", 0.6593, 0.7884, 0.6671], ["O", 0.0107, 0.6702, 0.4655], ["O", 0.9705, 0.7082, 0.5425], ["O", 0.9942, 0.0683, 0.8388], ["O", 0.7527, 0.6265, 0.5775], ["O", 0.22, 0.1236, 0.4711], ["O", 0.7616, 0.6984, 0.4846], ["O", 0.8485, 0.4501, 0.9772], ["O", 0.057, 0.9087, 0.738], ["O", 0.4601, 0.9835, 0.8647], ["Al", 0.1299, 0.3301, 0.6801], ["O", 0.2362, 0.6876, 0.7461], ["O", 0.5007, 0.2144, 0.7219], ["Al", 0.8966, 0.2062, 0.866], ["O", 0.4603, 0.6185, 0.9749], ["O", 0.3918, 0.0999, 0.9559], ["O", 0.4725, 0.1576, 0.4535], ["O", 0.5738, 0.9692, 0.6722], ["O", 0.85, 0.4672, 0.4809], ["O", 0.7772, 0.6301, 0.6638], ["Al", 0.5683, 0.1186, 0.8414], ["O", 0.751, 0.3568, 0.7305], ["Zr", 0.6553, 0.053, 0.7257], ["Zr", 0.88, 0.447, 0.7789], ["O", 0.1071, 0.183, 0.7179], ["O", 0.7448, 0.0917, 0.8568], ["Zr", 0.6317, 0.569, 0.5259], ["O", 0.9961, 0.2654, 0.9069], ["O", 0.8638, 0.322, 0.8247], ["O", 0.8259, 0.9335, 0.4512], ["O", 0.3432, 0.4472, 0.4526], ["O", 0.7467, 0.2444, 0.4543], ["O", 0.277, 0.3489, 0.7859], ["Al", 0.8782, 0.0352, 0.5739], ["O", 0.728, 0.8636, 0.6188], ["O", 0.7257, 0.117, 0.5906], ["Al", 0.1244, 0.815, 0.6228], ["O", 0.0566, 0.5417, 0.8006], ["O", 0.7211, 0.5677, 0.7965], ["Al", 0.3617, 0.3772, 0.8386], ["O", 0.8362, 0.0623, 0.7648], ["Al", 0.1697, 0.2433, 0.9134], ["Al", 0.94, 0.6189, 0.6881], ["Zr", 0.303, 0.1845, 0.7482], ["Al", 0.3055, 0.5074, 0.754], ["Al", 0.3651, 0.9818, 0.9149], ["O", 0.564, 0.0336, 0.7878], ["O", 0.6444, 0.3824, 0.6574], ["Al", 0.6628, 0.5474, 0.6225], ["O", 0.363, 0.839, 0.9484], ["O", 0.0351, 0.9554, 0.4834], ["Al", 0.4198, 0.7435, 0.5935], ["O", 0.6105, 0.5282, 0.4564], ["O", 0.9019, 0.6549, 0.7436], ["O", 0.7514, 0.7474, 0.9766], ["O", 0.4523, 0.9228, 0.5958], ["O", 0.5331, 0.6739, 0.6379], ["O", 0.2055, 0.0612, 0.8982], ["O", 0.0561, 0.434, 0.55], ["Al", 0.6031, 0.0021, 0.6144], ["O", 0.9803, 0.9052, 0.603], ["O", 0.2236, 0.2765, 0.9728], ["Al", 0.5767, 0.3771, 0.713], ["Al", 0.6485, 0.2759, 0.6043], ["O", 0.8596, 0.3277, 0.6173], ["Al", 0.7489, 0.7397, 0.771], ["Al", 0.9679, 0.063, 0.7242], ["O", 0.8638, 0.8193, 0.8097], ["Al", 0.903, 0.8166, 0.4978], ["O", 0.4838, 0.6761, 0.5439], ["O", 0.9914, 0.1562, 0.5505], ["O", 0.2647, 0.755, 0.453], ["O", 0.337, 0.9481, 0.7376], ["O", 0.2795, 0.0915, 0.8061], ["O", 0.0484, 0.8532, 0.9766], ["Al", 0.9877, 0.5488, 0.5143], ["O", 0.5149, 0.2846, 0.8361], ["O", 0.7085, 0.8369, 0.7232], ["O", 0.2706, 0.3964, 0.7067], ["O", 0.5602, 0.7597, 0.7902], ["Al", 0.1636, 0.0219, 0.844], ["O", 0.4943, 0.5102, 0.7413], ["O", 0.0609, 0.3566, 0.4544], ["Al", 0.5427, 0.5796, 0.7939], ["O", 0.6067, 0.4243, 0.5757], ["O", 0.5526, 0.3402, 0.9766], ["O", 0.0756, 0.7233, 0.6716]]}, "definitions": "The barrier for holes is the channel's valence edge less the insulator's, and that for electrons is the insulator's conduction edge less the channel's. By our own rule, the glass's valence edge passes over one filled level for every 20 anions, which in oxides usually puts it 0.2 to 0.7 eV under the highest, and with nitrogen can put it further. Its conduction edge passes over up to as many empty levels that are spread over fewer than ten atoms.", "run_times": ["r²SCAN and HSE06 on the channel's crystal in our DFT code (8 atoms): 9 s on 16 vCPUs (AMD EPYC).", "melt, quench and vibrations of the glass with PET-MAD, 6 runs (117 atoms): 1,742 to 2,036 s each on 4 vCPUs (AMD EPYC).", "r²SCAN relaxation of the glass in our DFT code, 6 runs (117 atoms): 76 to 155 s each on 16 vCPUs (AMD EPYC).", "levels of the glass in our DFT code, once with HSE06 and twice with dielectric-dependent PBE0, 6 runs (117 atoms): 183 to 351 s each on 16 vCPUs (AMD EPYC, Intel Xeon).", "melt and quench of the insulator on the channel with PET-MAD, 10 runs (241 atoms): 637 to 1,521 s each on 16 vCPUs (AMD EPYC, Intel Xeon).", "r²SCAN relaxation of the stack in our DFT code, 10 runs (241 atoms): 61 to 133 s each on 16 vCPUs (AMD EPYC, Intel Xeon)."]}